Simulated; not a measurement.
{"formula": "BiGeF7", "space_group": "P2_1", "property": "lattice thermal conductivity", "of": {"temperature_K": 600}, "method": {"name": "the phonons' Boltzmann equation with three-phonon, four-phonon and isotope scattering, and wave-like tunnelling between branches, on forces from r²SCAN", "program": "The DFT code, phono3py 4.13 and FourPhonon 1.3, with our own scripts for the force constants", "known_error": "In our tests near 300 K, some in PBEsol, crystals that were too anharmonic for this method or had imaginary modes came out at 0.3 to 4 times the measured value."}, "notes": ["The crystal is taken as perfectly ordered, and any mixing of its elements on one kind of site, as in a solid solution, would usually lower the conductivity, and greatly if their masses differ widely.", "Wavevectors q are in the reciprocal axes of the conventional cell.", "The vibrations are calculated without spin–orbit coupling, which can shift them with such heavy atoms.", "The remaining notes are on the crystal's structure and ground state.", "Without spin–orbit coupling, the gap in r²SCAN of a compound of Pb, Bi or Po can be far wider than the real one, as it is in PbTe and Bi₂Te₃.", "With spin–orbit coupling a gap in r²SCAN is usually too narrow, so it needn't be nearer the real one than the gap without."], "caution": "Some of these results are doubtful; see the notes after them.", "structure": {"cell": {"a": 5.972, "b": 5.356, "c": 8.046, "beta": 100.42}, "sites": [["Bi", "2a", 0.1673, 0, 0.1833], ["Ge", "2a", 0.3004, 0.0203, 0.7191], ["F", "2a", 0.0474, 0.8403, 0.7177], ["F", "2a", 0.0884, 0.6513, 0.0335], ["F", "2a", 0.1323, 0.3064, 0.7168], ["F", "2a", 0.2492, 0.0163, 0.4943], ["F", "2a", 0.357, 0.039, 0.9489], ["F", "2a", 0.4523, 0.7126, 0.2842], ["F", "2a", 0.4762, 0.7482, 0.732]], "relaxed_in": "r²SCAN", "starting_structure": "a guess, made by putting other elements into another crystal's structure, and relaxing or resizing it with learned potentials"}, "values": {"conductivity_W_per_m_K": null}, "ground_state": {"method": "r²SCAN", "program": "dft", "energy_above_hull_meV_per_atom": 0, "magnetic_order": "none"}, "notes_on_the_results": {"notes": ["The conductivity isn't settled, since at 600 K the calculated widths of its phonons are on average 10.9% of their frequencies, and we trust this perturbation theory only up to 8%. Without four-phonon scattering, whose calculated rates are unsure once they are so high, the mean width would be 6.4%. The fitted force constants give no imaginary phonon.", "The solution itself came to 0.83 W/(m K), as a mean over directions. That and the figures below may be far off, and count as no values. In our tests, crystals that were too anharmonic mostly came out at 0.4 to 0.9 times their measured conductivities, but CuI at 4 times. The force constants were fitted to the forces in 142 randomly displaced supercells, with Born charges found by perturbation theory with r²SCAN.", "By direction, the solution came to 0.83 W/(m K) along a, 0.85 along b and 0.82 along c.", "The heat capacity is 2.80 MJ/(m³ K). In displacements as large as classical thermal motion's, the cubic forces are 24% of the harmonic ones. The strongest bonds set that figure, which says little of a loosely held atom. Over all the modes, most of which carry little heat, the phonons' widths are on average 10.9% of their frequencies, and would be 6.4% without four-phonon scattering. Four-phonon collisions make 34% of the scattering of those that carry the heat.", "Half of the heat is carried by phonons below 43 cm⁻¹, and nine tenths below 492, in a spectrum that reaches 677. Half is carried by free paths of over 2.7 nm, in modes that hold 0.96% of the heat capacity. Half is carried by phonons that are faster than 2.1 km/s, and half by those that live longer than 1.3 ps. These medians follow whichever modes still carry the heat, so more scattering can raise them.", "By frequency, in steps of 100 cm⁻¹ from zero, the shares of the heat are 74, 6, 2, 3, 6, 3 and 6%. By branch, counted from the lowest at each wavevector, the first 6 carry 30, 23, 15, 2, 1 and 1%, and the other 48 together 28%.", "These are the 8 modes with the largest shares of the heat on this mesh of 405 wavevectors, each with its number of equivalent wavevectors, its frequency, speed and lifetime, and their joint share: branch 1 at q = (0, 1/9, 0), ×2, 13 cm⁻¹, 2.0 km/s, 17 ps, 2.9%; branch 1 at q = (0, 0, 1/5), ×2, 16 cm⁻¹, 1.8 km/s, 14 ps, 2.3%; branch 3 at q = (0, 0, 1/5), ×2, 39 cm⁻¹, 4.3 km/s, 2.4 ps, 2.3%; branch 1 at q = (1/9, 1/9, 0), ×4, 13 cm⁻¹, 1.7 km/s, 11 ps, 2.1%; branch 2 at q = (0, 1/9, 1/5), ×4, 30 cm⁻¹, 3.0 km/s, 2.9 ps, 2.1%; branch 1 at q = (0, 1/9, 1/5), ×4, 24 cm⁻¹, 2.4 km/s, 3.7 ps, 1.8%; branch 1 at q = (1/9, 1/9, −1/5), ×4, 20 cm⁻¹, 2.2 km/s, 4.7 ps, 1.8%; branch 3 at q = (1/9, 0, 0), ×2, 21 cm⁻¹, 3.6 km/s, 3.7 ps, 1.7%. The modes nearest Γ also stand for the longer waves that the mesh misses, so their shares, and those of the lowest frequencies, depend on the mesh. The four-phonon rates are sampled at random, so the lifetime and share of a mode that is scattered mostly that way can be far off.", "It would be 27% higher without four-phonon scattering, the same with one isotope of each element, and the same by relaxation times, which treat every collision as resisting the flow. Tunnelling between modes gives 59% of it, or 0.50 W/(m K), which is left out of the shares of the heat above. Our own correction for the longest sound waves, which phono3py's mesh samples poorly, gives 5% of the conductivity. In grains of 100 nm, whose walls scatter every phonon, it is 0.81 W/(m K), or 98% as much. That includes 0.50 W/(m K) of tunnelling, which was calculated again with the walls' scattering added to the modes' widths. Of the heat in those grains, tunnelling aside, half is carried below 44 cm⁻¹ and nine tenths below 495, and the lowest three branches carry 67%. With tunnelling, the conductivity within such a grain is 0.82 W/(m K) along a, 0.83 along b and 0.79 along c. Tunnelling isn't calculated again for the mean values without four-phonon scattering and with one isotope of each element, but is held at 0.50 W/(m K).", "By the fitted force constants, the lowest optical mode at Γ is 66 cm⁻¹, moving the atoms mostly along a, with 70% of its kinetic energy on Bi, 16% on F and 14% on Ge; and the lowest mode of the waves that double the cell, at q = (0, 0, 1/2), is 31 cm⁻¹, moving the atoms mostly along b, with 57% of its kinetic energy on Bi, 28% on F and 16% on Ge. Under 40 cm⁻¹ the fit can be off by tens of cm⁻¹, and can hide a weak instability. A mode can be low because its atoms are heavy, so these shares needn't show which atom is held most loosely.", "At 600 K its phonons are strongly damped. Heat then also shifts their frequencies, which is left out, and can change the value by a third or more.", "A separate calculation of its harmonic spectrum, by frozen waves, found no imaginary mode at its own wavevectors."]}, "run_times": {"this_property": ["Drawing of randomly displaced supercells: 3 s on 4 vCPUs (AMD EPYC).", "r²SCAN single point, 50 runs: from 12 s (54 atoms, 4 k-points) to 30 s (90 atoms, 2 k-points) on 4 vCPUs (AMD EPYC), summing to 19 min.", "r²SCAN single point, 96 runs: from 7 s (72 atoms, 4 k-points) to 27 s (90 atoms, 2×2×2 k-mesh) on 16 vCPUs, summing to 19 min.", "r²SCAN DFPT permittivity and Born charges with their ground state (18 atoms, 36 k-points, further k-points of its own for the field's response): 17 s on 16 vCPUs (AMD EPYC).", "phono3py and FourPhonon, phonon Boltzmann transport with three-phonon scattering and randomly sampled four-phonon processes, after a fit of force constants to given forces (18 atoms, 405 three-phonon q-points): 8.1 min on 16 vCPUs (AMD EPYC).", "Together these used 8.7 vCPU-hours."]}}